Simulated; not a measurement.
{"formula": "Si3N4", "space_group": "P6_3/m", "property": "point defect", "of": {"defect": "Ag on Si's site"}, "method": {"name": "DD-RSH-CAM supercell at one k-point, with the atoms relaxed from where r²SCAN left them after a search in PBEsol, and corrected for its size, with r²SCAN's changes of energy in a larger supercell of 168 atoms", "program": "VASP 6.6.1, with our DFT code for the band gap and the permittivities, and pydefect 0.10.1 for the correction", "known_error": "Only four levels of V to Ni in semiconductors were checked, which were 0.5 eV from measured ones on average and up to 1.2; those tests had no larger supercell, no relaxation in the hybrid and no 4d or 5d guest. This method failed a later check on impurities of many sorts, though it would have passed without the cases in Ge. It missed 6 of 24 measured levels, and we allowed at most a fifth. With each missed one put at a band edge, it was off by 19% of the gap on average, and a guess of mid-gap by 28%. That leaves out 82 more, which it hadn't settled or hadn't been run for. Of the 17 in hosts other than Ge it missed 3, and was off by 14%, against that guess's 25%."}, "notes": ["Where Ag has a partly filled d or f shell, its levels are less sure, since its starting structures and spins come from semilocal functionals, and a hybrid too can misplace such a shell.", "Each charge's spin was chosen at a k-point that splits degenerate levels, and in PBEsol unless another came close there, so a higher one may be the true one. Only the nearest neighbours are listed, so longer bonds may be left out.", "The remaining notes are on the crystal's structure and ground state.", "The gap in r²SCAN is typically 20 to 30% too narrow, by our tests."], "caution": "Some of these results are doubtful; see the notes after them.", "structure": {"cell": {"a": 7.606, "c": 2.906}, "sites": [["Si", "6h", 0.1755, 0.4061, 0.25], ["N", "2c", "1/3", "2/3", 0.25], ["N", "6h", 0.3303, 0.2991, 0.25]], "relaxed_in": "r²SCAN", "starting_structure": "a measured one from the Crystallography Open Database"}, "values": {"host_band_gap_eV": 6.92, "stable_charges": [1, 0, -1, -2, -3], "transition_levels": [{"charges": "+1/0", "above_valence_band_eV": 0.65, "below_conduction_band_eV": 6.26}, {"charges": "0/-1", "above_valence_band_eV": 1.64, "below_conduction_band_eV": 5.28}, {"charges": "-1/-2", "above_valence_band_eV": 2.47, "below_conduction_band_eV": 4.45}, {"charges": "-2/-3", "above_valence_band_eV": 3.84, "below_conduction_band_eV": 3.08}], "capture_of_a_carrier": {"charge_before": -3, "captures": "hole", "zero_phonon_line_eV": 3.84, "relaxation_energy_eV": 0.82, "mean_phonon_energy_meV": 88, "huang_rhys_factor": 9.3, "classical_barrier_to_nonradiative_capture_eV": 2.79, "emission_peak_if_radiative_eV": 3.02, "emission_width_at_300_K_eV": 0.65}}, "ground_state": {"method": "r²SCAN", "program": "our DFT code", "energy_above_hull_meV_per_atom": 0, "magnetic_order": "none"}, "notes_on_the_results": {"notes": ["Charges from +1 to −3 were calculated, in a supercell of 84 atoms whose images lie 9.6 Å apart. There, at one mean-value k-point, away from Γ, VASP relaxed 30 defect structures with PBEsol, and then, with r²SCAN, the best at each charge that the defect held. A relaxation stops, often at its first step in the second functional, once it is predicted to gain under 4 meV more in the first or 8 meV in the second, and that gain is counted. One that runs out of steps may have up to 50 meV left. The size correction (after Kumagai and Oba) uses a static permittivity of 7.7.", "VASP then relaxed the perfect cell and five of the defect's structures in DD-RSH-CAM, on the same lattice. The perfect cell's atoms moved by up to 0.01 Å, which gained 0.00 eV, and the defect's structures were given the same moves beforehand. The valence-band top is the perfect cell's highest level, moved by r²SCAN's step from its k-point to the true top. The gap of 6.92 eV is DD-RSH-CAM's by our DFT code on r²SCAN's structure, plus the 0.01 eV by which relaxing widened it at the cell's k-point. DD-RSH-CAM's share of exact exchange falls from 100% at short range to 25% at long range, which is the inverse of the crystal's electronic permittivity, and is half way between at 0.3 Å.", "With r²SCAN, VASP also relaxed the states that are stable or nearly so in a larger supercell, of 168 atoms whose images lie 13.2 Å apart, and corrected them likewise. That changed their energies by −0.01 eV at +1, −0.02 eV at 0, −0.03 eV at −1, −0.02 eV at −2 and −0.01 eV at −3. DD-RSH-CAM wasn't run in that cell, and its energies at those charges are given the same changes.", "As the Fermi level rises through the gap, the defect's charge goes from +1 to 0, then −1, then −2, then −3. (+1/0) lies 0.65 eV above the valence-band top and 6.26 eV below the conduction-band bottom. (0/−1) lies 1.64 eV above the valence-band top and 5.28 eV below the conduction-band bottom. (−1/−2) lies 2.47 eV above the valence-band top and 4.45 eV below the conduction-band bottom. (−2/−3) lies 3.84 eV above the valence-band top and 3.08 eV below the conduction-band bottom.", "Counting from the valence-band top, the study from r²SCAN's energies, in HSE06's gap of 5.8 eV, has (+1/0) at 0.42 eV; (0/−1) at 1.30 eV; (−1/−2) at 2.23 eV; (−2/−3) at 3.43 eV. That puts (+1/0) 5.35 eV, (0/−1) 4.46 eV, (−1/−2) 3.53 eV and (−2/−3) 2.34 eV below HSE06's conduction-band bottom.", "At a charge of −3, it has 4 N at 2.08 to 2.28 Å, where Si had 4 N at 1.73 Å, and lies 0.3 Å off the site. At a charge of −2, with one unpaired electron and 77% of the atoms' spin on one Ag and one N, it has 4 N at 2.03 to 2.09 Å, where Si had 4 N at 1.73 Å. At a charge of −1, with two unpaired electrons and 73% of the atoms' spin on one Ag and two N, it has 4 N at 2.01 to 2.10 Å, where Si had 4 N at 1.73 Å. At a charge of 0, with three unpaired electrons and 72% of the atoms' spin on two N and one Ag, it has 4 N at 1.99 to 2.11 Å, where Si had 4 N at 1.73 Å. At a charge of +1, with two unpaired electrons and 54% of the atoms' spin on two N, it has 4 N at 1.96 to 2.25 Å, where Si had 4 N at 1.73 Å, and lies 0.4 Å off the site.", "The defect's own relaxation in DD-RSH-CAM gained 0.18 eV at +1, 0.11 eV at 0, 0.02 eV at −1, 0.02 eV at −2 and 0.04 eV at −3.", "At a charge of −3 the defect can capture a hole from the valence-band top, which frees 3.84 eV. The atoms then move, by 2.7 amu^½ Å in mass-weighted distance, and give 0.82 eV to phonons, so the emission peaks at 3.02 eV. Of that relaxation, 0.26 eV is the correction for the cell's size, mostly for the ions' polarisation beyond it. The motion and its forces are only those within the cell. By the forces that set off that motion, the phonons' mean energy is 88 meV, and so the Huang–Rhys factor is 9.3. That makes the band 0.63 eV wide at half its height in the cold, and 0.65 eV at 300 K. The two states' parabolas cross 2.8 eV up, which is the classical barrier to capture without light. Any error in DD-RSH-CAM's gap passes into these energies. Stiff modes rule the phonons' mean energy, so the Huang–Rhys factor is a lower bound. This isn't the light of a transition within Ag's own d or f shells, which wasn't calculated. This hybrid's light wasn't checked against measurement.", "In r²SCAN another spin lay about as low at a charge of 0 and −1. The hybrid may not have been run with that spin, so such a charge may be more stable than it seems here.", "The functionals r²SCAN, HSE06 and DD-RSH-CAM agree that this defect can turn positive (a donor level) or negative (an acceptor level), and that it is stable at a charge of +1, 0, −1, −2 and −3. A level counts here however deep it is, and needn't dope the crystal. Of the levels that can be compared, (0/−1) differs most: r²SCAN, HSE06 and DD-RSH-CAM put it 23%, 17% and 24% of the way up their gaps, and differ by 7% of the gap. These results aren't independent: each hybrid starts from r²SCAN's structures and spins and tries no other charge, and r²SCAN takes HSE06's band edges.", "Across a series of dopants on Si's site in this crystal, r²SCAN, HSE06 and DD-RSH-CAM mostly agree on the trend of the levels that all three give as values. Among 17 dopants, 121 pairs of those levels have the same charges and lie at least 5% of the gap apart in some functional, and all three put 120 of these pairs in the same order. That leaves out any level that one of them doesn't settle, on which they may agree less. On whether a dopant can turn positive, negative, both or neither anywhere in the gap, they agree for 11 of the 12 whose stable charges all three give."]}, "run_times": {"this_property": ["Our DFT code, r²SCAN DFPT permittivity and Born charges with their ground state (14 atoms, 72 k-points, further k-points of its own for the field's response): 6 s on 16 vCPUs (Intel Xeon).", "Our DFT code, RPA@r²SCAN dielectric matrix at one q-point with its ground state (14 atoms, 3 k-points, 1,307 empty bands, 150 eV screening cutoff): 10 s on 16 vCPUs (AMD EPYC).", "Our DFT code, DD-RSH-CAM single point (14 atoms, 63 k-points): 14 s on 16 vCPUs (AMD EPYC).", "Our DFT code, DD-RSH-CAM's screened stand-in single point with band energies (14 atoms, 63 k-points, bands at 6 k-points): 41 s on 16 vCPUs (AMD EPYC).", "Our DFT code, r²SCAN single point (14 atoms, 72 k-points): 5 s on 4 vCPUs (AMD EPYC).", "Our DFT code, HSE06 single point with band energies (14 atoms, 63 k-points, bands at 6 k-points): 34 s on 16 vCPUs (AMD EPYC).", "Our DFT code, r²SCAN single point with band energies (14 atoms, 160 k-points, bands at 4 k-points): 6 s on 4 vCPUs (AMD EPYC).", "Our DFT code, r²SCAN DFPT Γ-point phonons, permittivity and Born charges with their ground state (14 atoms, 72 k-points, further k-points of its own for the field's response): 18 s on 16 vCPUs (AMD EPYC).", "pydefect, finite-size charge corrections, 41 runs: 1 to 3 s each on 4 vCPUs (AMD EPYC), summing to 97 s.", "Its runs, timed or not, include those on the perfect crystal, and the semilocal search for the defect's structures."]}}